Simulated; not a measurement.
{"formula": "CaCu2Al9", "space_group": "I4_1/amd", "property": "orbital make-up of the electronic states", "method": {"name": "r²SCAN, with Löwdin's projections of the states", "program": "our DFT code", "known_error": "In our tests on 61 crystals, our DFT code and VASP agreed within 0.05 eV on a centre and 1 point on a share nine times in ten, but another choice of orbitals often changes a share by 10 to 60% of itself, and typically moves a centre by 0.1 eV, or by 0.3 for an early metal's d and 0.7 for a metal's p."}, "notes": ["Our DFT code projects the states on free atoms' orbitals, made orthogonal by Löwdin's method, and our own script averages over energy, so counts and shares are approximate.", "A shell's centre is the mean energy of the middle 80% of its filled states, over all its element's atoms, and its marks are the means around their 10% and 90% points. Its count includes its share of the bonds, so a formally empty shell has one too.", "Energies are from the Fermi level, and states are counted down to −12 eV, or −17 for Al 3p. A shell may have gaps between its marks, so its centre is a mean and needn't be a level. Weight in a distant band can pull a mark far out, and the centre too.", "Densities of states are of both spins, and are converged to about 5%, except beside narrow peaks and in dips. Those at the Fermi level are averaged over about 0.1 eV, so beside a steep edge they take in its tail.", "The rest of the states lies in shells that aren't named, such as most elements' outer s, or in no orbital, as between the atoms. Most metals' empty p shells aren't projected on, so their neighbours' counts and shares take in part of that weight.", "The empty d shell of Ca is projected on for the shares, and not for the counts.", "The d shell of Ca is wide enough to take in part of the neighbours' states, so its weight at the Fermi level can be too high."], "values": {"filled_shells": {"Cu 3d": {"electrons_per_atom": 9.7, "centre_eV": -4.32, "lower_mark_eV": -5.2, "upper_mark_eV": -3.3}, "Al 3p": {"electrons_per_atom": 2.3, "centre_eV": -4.27, "lower_mark_eV": -8.6, "upper_mark_eV": -0.9}}, "states_at_the_fermi_level_per_eV_per_atom": 0.39, "mean_states_per_eV_per_atom_in_ranges_from_the_fermi_level": {"−1.5 to 0 eV": 0.32, "−0.3 to 0 eV": 0.35, "0 to 0.3 eV": 0.39, "0 to 1.5 eV": 0.42}, "shares_at_the_fermi_level_percent": {"Al 3p": 50, "Ca 3d": 7, "Cu 3d": 4, "the rest": 38}, "states_at_the_fermi_level_per_eV_per_atom_of_its_element": {"Ca 3d": 0.34, "Cu 3d": 0.1, "Al 3p": 0.26}}, "structure": {"origin_choice": 2, "cell": {"a": 10.66, "c": 7.057}, "sites": [["Ca", "4a", 0, 0.75, 0.125], ["Cu", "8d", 0, 0, 0.5], ["Al", "4b", 0, 0.25, 0.375], ["Al", "32i", 0.1231, 0.0498, 0.1841]], "relaxed_in": "r²SCAN", "starting_structure": "a calculated one from the Alexandria database"}, "ground_state": {"method": "r²SCAN", "program": "our DFT code", "energy_above_hull_meV_per_atom": 67, "magnetic_order": "none"}, "notes_on_the_results": {"notes": ["Within 1.5 eV of the Fermi level the density of states, per eV and atom and averaged over about 0.1 eV, is highest (0.47) at +0.40 eV. Within 1.5 eV of the Fermi level it is lowest (0.27) at −1.20 eV."]}, "run_times": {"this_property": ["Our DFT code, r²SCAN single point with density of states, 2 runs (24 atoms, 6×6×6 k-mesh, 11×11×11 k-mesh for the density of states): 27 s to 1.7 min each on 16 vCPUs.", "Of these, the runs added for the analysis of the shells (methods run: r²SCAN) used 7.2 vCPU-minutes.", "Of these, the runs added for the analysis of the Fermi level (methods run: r²SCAN) used 27 vCPU-minutes.", "A calculation may also rest on runs that weren't added for it."]}}